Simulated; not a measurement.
{"formula": "Na3Sc2(BO3)3", "space_group": "R-3c", "property": "lattice thermal conductivity", "of": {"temperature_K": 300}, "method": {"name": "harmonic phonons by finite displacements in r²SCAN", "program": "Our DFT code for the forces and phonopy 4.13 for the interpolation, with our own scripts for the force constants and sums", "known_error": "In our tests of r²SCAN, 11 of 136 crystals with a measured structure had an imaginary mode, and in 7 crystals whose lowest mode was at 20i to 73i cm⁻¹, VASP's lay within 9 cm⁻¹ of it."}, "notes": ["The remaining notes are on the crystal's structure and ground state.", "The gap in r²SCAN is typically 20 to 30% too narrow, by our tests."], "values": {"conductivity_W_per_m_K": null}, "structure": {"cell": {"a": 8.579, "c": 20.017}, "sites": [["Na", "18e", 0.3326, 0, 0.25], ["Sc", "12c", 0, 0, 0.1726], ["B", "18e", 0.6597, 0, 0.25], ["O", "18e", 0.8207, 0, 0.25], ["O", "36f", 0.0303, 0.2204, 0.1251]], "relaxed_in": "r²SCAN", "starting_structure": "a measured one from the Crystallography Open Database"}, "ground_state": {"method": "r²SCAN", "program": "our DFT code", "energy_above_hull_meV_per_atom": 4, "magnetic_order": "none"}, "notes_on_the_results": {"notes": ["No conductivity was calculated, since the Boltzmann equation needs every phonon to be real.", "There are imaginary modes at 2 of the 4 wavevectors that were calculated. The lowest calculated mode is 45i cm⁻¹ at Γ. It has 62% of its kinetic energy on O and 37% on Na, and moves the atoms mostly perpendicular to c. So the crystal would distort at 0 K, unless zero-point motion prevents it. Heat can make such a structure stable, which harmonic phonons can't show."]}, "run_times": {"this_property": ["Our DFT code, r²SCAN single point (34 atoms, 32 k-points): 20 s on 4 vCPUs (AMD EPYC).", "Our DFT code, r²SCAN single point, 84 runs: from 11 s (34 atoms, 32 k-points) to 74 s (68 atoms, 16 k-points) on 16 vCPUs, summing to 34 min.", "Our DFT code, r²SCAN DFPT permittivity and Born charges with their ground state (34 atoms, 3×3×3 k-mesh, further k-points of its own for the field's response): 17 s on 16 vCPUs (AMD EPYC).", "phonopy, phonon spectrum and thermal properties from given force constants (34 atoms): 6 s on 4 vCPUs (AMD EPYC).", "phonopy, phonon density of states from given force constants (34 atoms): 3 s on 4 vCPUs (AMD EPYC).", "Together these used 9.3 vCPU-hours."]}}